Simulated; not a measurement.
{"formula": "Na6MgO4", "space_group": "P6_3mc", "property": "spin–orbit splittings at the band edges", "method": {"name": "r²SCAN with spin–orbit coupling", "program": "dft", "known_error": "In our tests on 11 semiconductors with no atom heavier than tellurium, r²SCAN's split-off energies were typically 5% under the measured ones (in Carrier and Wei, arXiv:cond-mat/0403409), while its gaps are usually too narrow, and its spin splittings have had only one test against measurement (Sakano et al., arXiv:1205.3005)."}, "notes": ["The bands, and so the gap, were made self-consistent with spin–orbit coupling, with no atom moved.", "The remaining notes are on the crystal's structure and ground state.", "The gap in r²SCAN is typically 20 to 30% too narrow, by our tests."], "caution": "The crystal's structure or ground state is in some doubt; see the notes after the results.", "values": {"r²SCAN_gap_without_the_coupling_eV": 2.87, "r²SCAN_gap_with_the_coupling_eV": 2.86, "valence_top_at": "Γ", "conduction_bottom_at": "Γ", "valence_spin_splitting_meV": 0, "valence_spin_splitting_coefficient_α_eV_Å": "under 0.05", "conduction_spin_splitting_meV": 0, "conduction_spin_splitting_coefficient_α_eV_Å": "under 0.05"}, "structure": {"cell": {"a": 7.544, "c": 5.827}, "sites": [["Na", "6c", 0.1407, 0.8593, 0], ["Na", "6c", 0.4629, 0.5371, 0.3242], ["Mg", "2b", "1/3", "2/3", 0.7205], ["O", "2b", "1/3", "2/3", 0.0548], ["O", "6c", 0.1905, 0.8095, 0.6093]], "relaxed_in": "r²SCAN", "starting_structure": "a calculated one from the Materials Project"}, "ground_state": {"method": "r²SCAN", "program": "dft", "energy_above_hull_meV_per_atom": 13, "magnetic_order": "none"}, "notes_on_the_results": {"notes": ["Without the coupling, neither edge is a threefold level that lies clear of the other bands, so no split-off energy is given.", "Spins at the valence edge: the band's two branches lie within 1 meV of each other. Near Γ they have no splitting that is linear in k, or one with a coefficient under 0.05 eV Å. The fit gives about 0.008, which is too small to be resolved here.", "Spins at the conduction edge: the band's two branches lie within 1 meV of each other. Near Γ they have no splitting that is linear in k, or one with a coefficient under 0.05 eV Å.", "The remaining notes are on the crystal's structure and ground state.", "Learned potentials relaxed some other structures of this formula and put them higher, and DFT didn't calculate them, so one may still be lower."]}, "run_times": {"this_property": ["r²SCAN+SOC single point with band energies (22 atoms, 36 k-points, with a search for the band edges over many further k-points): 44 s on 16 vCPUs (Intel Xeon)."]}}